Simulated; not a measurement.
{"formula": "Ta2NiPd6", "space_group": "P4_2/mnm", "property": "orbital make-up of the electronic states", "method": {"name": "r²SCAN, with Löwdin's projections of the states", "program": "our DFT code", "known_error": "In our tests on 61 crystals, our DFT code and VASP agreed within 0.05 eV on a centre and 1 point on a share nine times in ten, but another choice of orbitals often changes a share by 10 to 60% of itself, and typically moves a centre by 0.1 eV, or by 0.3 for an early metal's d and 0.7 for a metal's p."}, "notes": ["Our DFT code projects the states on free atoms' orbitals, made orthogonal by Löwdin's method, and our own script averages over energy, so counts and shares are approximate.", "A shell's centre is the mean energy of the middle 80% of its filled states, over all its element's atoms, and its marks are the means around their 10% and 90% points. Its count includes its share of the bonds, so a formally empty shell has one too.", "Energies are from the Fermi level, and states are counted down to −12 eV, or −17 for Ta 5d. A shell may have gaps between its marks, so its centre is a mean and needn't be a level. Weight in a distant band can pull a mark far out, and the centre too.", "Densities of states are of both spins, and are converged to about 5%, except beside narrow peaks and in dips. Those at the Fermi level are averaged over about 0.1 eV, so beside a steep edge they take in its tail.", "The rest of the states lies in shells that aren't named, such as most elements' outer s, or in no orbital, as between the atoms. Most metals' empty p shells aren't projected on, so their neighbours' counts and shares take in part of that weight.", "These states are calculated without spin–orbit coupling, which would split Ta 5d."], "values": {"filled_shells": {"Ta 5d": {"electrons_per_atom": 3.7, "centre_eV": -3.15, "lower_mark_eV": -5.5, "upper_mark_eV": -0.5}, "Ni 3d": {"electrons_per_atom": 8.9, "centre_eV": -1.71, "lower_mark_eV": -3.7, "upper_mark_eV": -0.7}, "Pd 4d": {"electrons_per_atom": 9.2, "centre_eV": -3.49, "lower_mark_eV": -5.4, "upper_mark_eV": -1.5}}, "states_at_the_fermi_level_per_eV_per_atom": 0.48, "mean_states_per_eV_per_atom_in_ranges_from_the_fermi_level": {"−1.5 to 0 eV": 0.94, "−0.3 to 0 eV": 0.55, "0 to 0.3 eV": 0.53, "0 to 1.5 eV": 0.45}, "shares_at_the_fermi_level_percent": {"Ta 5d": 37, "Pd 4d": 29, "Ni 3d": 10, "the rest": 25}, "states_at_the_fermi_level_per_eV_per_atom_of_its_element": {"Ta 5d": 0.79, "Ni 3d": 0.43, "Pd 4d": 0.2}}, "structure": {"cell": {"a": 8.273, "c": 3.885}, "sites": [["Ta", "4f", 0.3338, 0.3338, 0], ["Ni", "2a", 0, 0, 0], ["Pd", "4g", 0.3411, 0.6589, 0], ["Pd", "8i", 0.0024, 0.6757, 0]], "relaxed_in": "r²SCAN", "starting_structure": "a calculated one from the Alexandria database"}, "ground_state": {"method": "r²SCAN", "program": "our DFT code", "energy_above_hull_meV_per_atom": 34, "magnetic_order": "none"}, "notes_on_the_results": {"notes": ["Within 1.5 eV of the Fermi level the density of states, per eV and atom and averaged over about 0.1 eV, is highest (1.49) at −0.85 eV. Within 1.5 eV of the Fermi level it is lowest (0.26) at +1.35 eV."]}, "run_times": {"this_property": ["Our DFT code, r²SCAN single point with density of states (18 atoms, 225 k-points, 1,088-point k-mesh for the density of states): 75 s on 16 vCPUs (Intel Xeon)."]}}